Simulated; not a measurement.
{"formula": "Rb2SrThS4", "space_group": "P2/m", "property": "point defect", "of": {"defect": "interstitial H"}, "method": {"name": "r²SCAN+rVV10 supercell at one k-point, searched from several starting structures in PBEsol, corrected for its size, and set against HSE06's band edges", "program": "VASP 6.6.1, with our DFT code for the band edges and the permittivity, and pydefect 0.10.1 for the correction", "known_error": "Hydrogen's levels were 0.07 eV from measured ones on average in eight semiconductors, though in wide gaps it came out deep where a shallow state is also seen; formation energies were 0.5 eV off for Schottky and Frenkel pairs, nearly all in halides, and a like calculation of neutral oxygen vacancies was 0.8 eV off."}, "notes": ["Charges from +1 to −1 were calculated, in a supercell of 48 atoms whose images lie 11.3 Å apart. There, at one mean-value k-point, away from Γ, VASP relaxed twelve defect structures with PBEsol, and then, with r²SCAN+rVV10, the best at each charge that the defect held. A relaxation stops, often at its first step in the second functional, once it is predicted to gain under 4 meV more in the first or 8 meV in the second, and that gain is counted. One that runs out of steps may have up to 50 meV left. The size correction (after Kumagai and Oba) uses a static permittivity of 7.2 to 12.3 by axis.", "Only its likeliest places were calculated, so a lower one may have been missed. Only the nearest neighbours are listed, so longer bonds may be left out. HSE06 often makes so wide a gap too narrow, by a few tenths of an eV or, in the widest, by over 2 eV, so levels may lie further from one edge or both than is given, and one just inside the true gap may be missed. The edges' error also passes into the formation energies of charged states, and of those with a shallow or localised carrier.", "The remaining notes are on the crystal's structure and ground state.", "The gap in r²SCAN+rVV10 is typically 20 to 30% too narrow, by our tests."], "caution": "Some of these results are doubtful; see the notes after them.", "values": {"host_band_gap_eV": 3.2, "stable_charges": [1, -1], "transition_levels": [{"charges": "+1/-1", "above_valence_band_eV": 2.1, "below_conduction_band_eV": 1.1}], "formation_energy_with_fermi_level_at_valence_band_top_eV": {"+1": -0.42, "-1": 3.78}, "formation_energy_with_fermi_level_in_mid_gap_eV": 1.18, "growth_for_these_energies": {"favours_the_defect": "most", "chemical_potentials_from_elements_at_0_K_eV": {"H": -0.71}, "in_equilibrium_with": ["H₂ gas at 1000 K and 1 bar"]}}, "structure": {"cell": {"a": 7.405, "b": 4.277, "c": 7.987, "beta": 107.87}, "sites": [["Rb", "1a", 0, 0, 0], ["Rb", "1e", 0.5, 0.5, 0], ["Sr", "1f", 0, 0.5, 0.5], ["Th", "1g", 0.5, 0, 0.5], ["S", "2m", 0.2556, 0, 0.701], ["S", "2n", 0.2831, 0.5, 0.3007]], "relaxed_in": "r²SCAN+rVV10", "starting_structure": "a calculated one from the Alexandria database"}, "ground_state": {"method": "r²SCAN+rVV10", "program": "our DFT code", "energy_above_hull_meV_per_atom": 1, "magnetic_order": "none"}, "notes_on_the_results": {"notes": ["Aligned by the mean electrostatic potential, HSE06's valence-band top lies 0.37 eV below r²SCAN+rVV10's, and its conduction-band bottom 0.17 eV above r²SCAN+rVV10's, whose gap is 2.66 eV with the supercell's settings. These values leave out spin–orbit coupling, which hardly changes the ground state's gap. Unless it is said below, a deep level stays put while those edges move, so its depth changes by that edge's shift.", "The level (+1/−1) takes more than one electron at once (negative U), and there the charge 0 lies 0.34 eV higher with its electron self-trapped (and its self-interaction taken out).", "At a charge of +1, it has 1 S at 1.38 Å. At a charge of −1, it has 1 Th at 2.15 Å and 1 Rb at 2.63 Å.", "The following capture's numbers are only for information, and aren't settled, since one of its two states is never stable. At a charge of 0 the defect can capture a hole from the valence-band top, which frees 2.44 eV. The atoms then move, by 4.6 amu^½ Å in mass-weighted distance, and give 1.59 eV to phonons, so the emission peaks at 0.85 eV. Of that relaxation, 0.26 eV is the correction for the cell's size, mostly for the ions' polarisation beyond it. The motion and its forces are only those within the cell. By the forces that set off that motion, the phonons' mean energy is 116 meV, and so the Huang–Rhys factor is 14. That makes the band 1.01 eV wide at half its height in the cold, and 1.02 eV at 300 K. The two states' parabolas cross 0.11 eV up, which is the classical barrier to capture without light. Any error in HSE06's gap passes into these energies. This capture is at the level (+1/0), 2.44 eV above the valence-band top and 0.76 eV below the conduction-band bottom. That isn't among the levels above, since the state at a charge of 0 misses being stable by 0.34 eV where it comes nearest. In that state the electron traps itself. 31% of its orbital is on one S, with 26% on one Th and 18% on one H nearby. The S's bond to H, of 1.38 Å, lengthens by 0.30 Å, its bond to Th, of 2.99 Å, shortens by 0.07 Å, its 2 bonds to Sr, of 3.14 to 3.20 Å, shorten by between 0.09 and 0.20 Å, and its 3 bonds to Rb, of 3.34 to 3.48 Å, shorten by between 0.03 and 0.08 Å. The S moves 0.22 Å relative to those neighbours. Of the atoms that hold it, one H and one Th close from 3.18 to 2.25 Å.", "Much of the conduction-band bottom lies on Th, whose 5f levels r²SCAN+rVV10 misplaces, so the defect's levels are less sure than usual.", "With the Fermi level at the valence-band top, the formation energy is 2.02 eV at a charge of 0. By these runs that charge is never stable.", "H₂ is taken as no richer than at 1000 K and 1 bar, and all else is at 0 K. Steam and hydrogen's other gaseous compounds are counted only as solids at 0 K, so in a crystal that hydrogen reduces easily the true formation energy is higher. With the Fermi level less than 0.42 eV above the valence-band top its energy is below zero, so it would form until it had pushed the Fermi level back."]}, "run_times": {"this_property": ["Our DFT code, r²SCAN single point, 2 runs (8 atoms): 8 s (36 k-points) and 12 s (168 k-points) on 4 vCPUs.", "Our DFT code, r²SCAN single point with band energies, 3 runs (8 atoms): from 12 s (36 k-points, bands at 30 k-points) to 15 s (36 k-points, bands at 108 k-points) on 4 vCPUs, summing to 40 s.", "Our DFT code, HSE06 single point with band energies (8 atoms, 48 k-points, bands at 4 k-points): 67 s on 16 vCPUs (Intel Xeon).", "Our DFT code, r²SCAN DFPT Γ-point phonons, permittivity and Born charges with their ground state (8 atoms, 60 k-points, further k-points of its own for the field's response): 36 s on 16 vCPUs (Intel Xeon).", "pydefect, finite-size charge corrections, 17 runs: 2 to 3 s each on 4 vCPUs (AMD EPYC), summing to 37 s.", "Its runs, timed or not, include those on the perfect crystal, and any on an element, but not those behind its hull of competing phases."]}}